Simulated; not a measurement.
{"formula": "Zn2GeO4", "space_group": "Fd-3m", "property": "dielectric response", "method": {"name": "r²SCAN perturbation theory, at 0 K", "program": "dft", "known_error": "In our tests against measurements, in r²SCAN, electronic permittivities of main-group and closed-shell compounds were typically 4% too high (65 crystals), and static ones under 20 were 4% off (85, mostly measured at room temperature)."}, "notes": ["The indices and the reflectance, at normal incidence, hold well below the gap and above the vibrations, and the polarisability is by Clausius and Mossotti's relation.", "Tensors have x along a and y in the plane of a and b, and a Born tensor is that of the atom at its site's listed position, with a row for each direction of the field.", "The listed frequencies are harmonic, at Γ and transverse, with each degenerate set given once. Stability away from Γ wasn't calculated.", "The remaining notes are on the crystal's structure and ground state.", "The gap of an oxide of Zn, Cd, In or tetravalent Sn in r²SCAN is often half the real one."], "caution": "The crystal's structure or ground state is in some doubt; see the notes after the results.", "structure": {"origin_choice": 2, "cell": {"a": 8.329}, "sites": [["Zn", "16c", 0, 0, 0], ["Ge", "8b", 0.375, 0.375, 0.375], ["O", "32e", 0.2514, 0.2514, 0.2514]], "relaxed_in": "r²SCAN", "starting_structure": "a calculated one from the Open Quantum Materials Database"}, "values": {"static_permittivity": 11.9, "electronic_permittivity": 4.12, "ionic_permittivity": 7.73, "refractive_index": 2.03, "principal_refractive_indices": [2.031, 2.031, 2.031], "birefringence": 0.0, "reflectance_below_the_gap": 0.116, "electronic_polarisability_Å3_per_formula_unit": 8.79, "static_permittivity_tensor": [[11.9, 0, 0], [0, 11.9, 0], [0, 0, 11.9]], "electronic_permittivity_tensor": [[4.12, 0, 0], [0, 4.12, 0], [0, 0, 4.12]], "born_charges_e": [{"site": "Zn", "mean": 2.44, "tensor": [[2.44, -0.15, -0.15], [-0.15, 2.44, -0.15], [-0.15, -0.15, 2.44]]}, {"site": "Ge", "mean": 3.46}, {"site": "O", "mean": -2.08, "tensor": [[-2.08, -0.39, -0.39], [-0.39, -2.08, -0.39], [-0.39, -0.39, -2.08]]}], "infrared_active_frequencies_cm-1": [164, 260, 359, 635], "permittivity_that_each_adds": [0.0, 4.92, 1.59, 1.22], "other_optical_frequencies_cm-1": [104, 170, 196, 278, 287, 291, 373, 481, 482, 630, 729, 753], "highest_polar_longitudinal_frequency_cm-1": 753}, "measured": ["Measured on Zn2GeO4 (R-3): highest zone-centre phonon 802 cm⁻¹ (micro-Raman).", "Measured on Zn2GeO4 (R-3): refractive index 1.802 (at 589 nm, greatest principal value).", "Measured on Zn2GeO4 (hexagonal, R-3): refractive index 1.802 (at 589 nm, along c).", "Measured on Zn2GeO4 (R-3): refractive index 1.769 (at 589 nm, middle principal value).", "Measured on Zn2GeO4 (R-3): static permittivity 7.02 (polycrystal, infrared dispersion analysis)."], "ground_state": {"method": "r²SCAN", "program": "dft", "energy_above_hull_meV_per_atom": 44, "magnetic_order": "none"}, "notes_on_the_results": {"notes": ["Of the 7.73 that the ions add to the mean permittivity, 4.92 comes from the vibration at 260 cm⁻¹ (kinetic energy 56% Zn and 34% O), 1.59 from that at 359 cm⁻¹ (53% O, 25% Ge and 22% Zn) and 1.22 from that at 635 cm⁻¹ (83% O and 17% Ge). The polar vibrations' mean frequency, weighted by what each adds and taken over inverse squares, is 296 cm⁻¹.", "The lowest optical vibration's kinetic energy is 96% Zn, and the highest one's 100% O.", "The structure's symmetry forbids piezoelectricity.", "The remaining notes are on the crystal's structure and ground state.", "The crystal lies 44 meV per atom above another structure of this formula, one from Alexandria in space group P4_122.", "Another structure of this formula, a measured one (COD 9014631) in space group R-3, lies 36 meV per atom below the crystal."]}, "run_times": {"this_property": ["r²SCAN DFPT Γ-point phonons, permittivity and Born charges with their ground state (14 atoms, 5×5×5 k-mesh, further k-points of its own for the field's response): 31 s on 16 vCPUs (AMD EPYC)."]}}